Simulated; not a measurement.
{"what": "The passage of one Ta atom through monolayer 1H-WS₂ with O in place of one S of the upper face.", "series": ["Metals through monolayer 1H-WS₂ with O in place of one S of the upper face (the metal changes)", "Ta through openings in monolayer 1H-WS₂ (the opening changes)", "Ta through sheets with O in place of one chalcogen of the upper face (the sheet changes)"], "method": "Plane-wave PAW DFT in our DFT code, with a smooth cutoff about 540 eV, Gaussian smearing of 0.01 eV, a dipole correction and a search for lower electronic states at each minimum and top. Structures, and every value that names no other method, are from r²SCAN+rVV10 on Γ alone, at its own lattice constant. The values of HSE06+rVV10, rev-vdW-DF2, RPBE are single points at those structures, and not their own minima or saddles. HSE06's rVV10 has our DFT code's own fitted damping. RPBE has no dispersion. Each value under energies includes the change that r²SCAN+rVV10 gave on a Γ-centred 3×3 k-mesh. The periodic cell is neutral, with one guest, and the sheet free-standing, with no substrate, metal film or field. Energies are static, with no zero-point or thermal terms, and with collinear spin and no spin–orbit coupling.", "search": "The learned potential PET-MAD-S 1.6 proposed the structures: it dropped the atom on up to ten spots of each face (or of one, where they're alike) and put it at 16 random places in the sheet, all within 2.4 Å of the defect's middle, and relaxed 12 ways through, of which 3 had their minima relaxed in DFT. The minima and tops given here were then relaxed in r²SCAN+rVV10, with every atom free and the cell fixed, the tops by a climbing elastic band. The atom was also dropped into the widest channel in r²SCAN+rVV10 itself. The path is the lowest over all those hops, which may be joined through copies by symmetry. Hops that looked far lower than the highest weren't climbed. No path was tried on which the atom stays behind in place of one of the sheet's, so a lower route may exist. The landings and the path were chosen on the coarser k-mesh. In choosing the deepest minimum, two more within 0.15 eV of the lowest were also compared on the finer one.", "lab_check": "The barriers are unchecked, as we found no measured one for a metal's passage through a known opening. Against related measurements, mostly on supported sheets or bulk crystals, r²SCAN+rVV10 missed two of our marks. Taking a top under the free atom's energy plus 0.3 eV as passable, it gave 4 of 5 reported outcomes (3 of them inferred with DFT's help), but not the only one that was blocked, Au at bilayer silica. For K on graphene it gave a binding 46% (0.46 eV) stronger, and a height just over 7% lower, than those on graphite, against marks of 25% and 7%. It met our marks on 6 bond lengths in graphene's holes (1.2% off on average; 4 are EXAFS fits of N-doped carbon powders) and on adatoms' sites and magnetism (5 of 6 right, but not Co's site).", "known_errors": "The search can miss a lower path or minimum. A second one, with other random starts and twice the effort, moved 5 of 58 random cases' barriers by over 0.1 eV: one down by 0.4 eV (53%), and four up by 8 to 14%. Another learned potential led DFT to a barrier over 0.1 eV lower in 2 of 27 (by 4 to 5%), and to such a deeper minimum in 1 of 28 (by 7% of its binding). Cells about twice as large moved 10 barriers by 0.05 eV on average (1.5% of their mean, but 45% of the smallest), and their binding energies by up to 7%, though the cases that depend most on the k-mesh weren't among them. In 4 cases VASP, on the same structures, differed by up to 0.02 eV in the barrier (at most 8%) and up to 0.13 eV in the binding energy (29% of that one).", "definitions": "A minimum counts if the guest has pulled none of the sheet's atoms from its place and lies within 3.2 Å of the defect's axis, or else only where no other was found. A landing is the lowest such one that an atom dropped from that side relaxed into, which can lie within the sheet, or at which the proposed paths stopped at over 2.1 Å from the middle on that side, if the way from there has the same top. A barrier is the path's top over that landing, so it leaves out the energy to get away again afterwards. The binding energy is the free atom's and the empty sheet's, less that of the deepest minimum that counts, which needn't lie on the path. A height is over the sheet's middle plane, as that lies about the atom. The solid metal is bcc Ta.", "empty_sheet": {"cell": "W27S53O1", "unstrained_lattice_constant_A": 3.17, "faces_are_alike": false, "widest_straight_channel_radius_to_the_nuclei_A": 1.78, "cell_moment_muB": {"r²SCAN+rVV10": 0.0, "HSE06+rVV10": 0.0, "rev-vdW-DF2": 0.0, "RPBE": 0.0}, "highest_filled_and_lowest_empty_level_from_the_upper_vacuum_eV": {"r²SCAN+rVV10": [-5.95, -4.04], "HSE06+rVV10": [-6.23, -3.89]}, "about": "This is the lowest form that was found from starts near the plain cut. One whose atoms have hopped to other sites could be lower.", "largest_move_as_the_opening_relaxed_A": 0.17}, "free_atom_moment_muB": {"r²SCAN+rVV10": 3.0, "HSE06+rVV10": 3.0, "rev-vdW-DF2": 3.0, "RPBE": 3.0}, "outcome": "A trap lies on the path, out of which the atom has to climb about 5.0 eV in r²SCAN+rVV10, more than the barrier from above. On the way from below the atom meets a trap, out of which it has to climb about 4.1 eV in r²SCAN+rVV10, more than the barrier from that side.", "energies": {"barrier_from_above_eV": {"r²SCAN+rVV10": 2.97, "HSE06+rVV10": 2.76, "rev-vdW-DF2": 3.09, "RPBE": 3.16}, "barrier_from_below_eV": {"r²SCAN+rVV10": 1.76, "HSE06+rVV10": 1.4, "rev-vdW-DF2": 1.65, "RPBE": 2.05}, "binding_energy_eV": {"r²SCAN+rVV10": 3.55, "HSE06+rVV10": 3.51, "rev-vdW-DF2": 3.66, "RPBE": 2.66}, "top_over_the_free_atom_eV": {"r²SCAN+rVV10": -0.59, "HSE06+rVV10": -0.75, "rev-vdW-DF2": -0.57, "RPBE": 0.51}, "deepest_minimum_over_the_solid_metal_eV": {"r²SCAN+rVV10": 4.75}, "top_over_the_solid_metal_eV": {"r²SCAN+rVV10": 7.72}, "deepest_minimum_over_an_adatom_on_the_perfect_sheet_eV": {"r²SCAN+rVV10": -1.2, "HSE06+rVV10": -1.35, "rev-vdW-DF2": -1.42, "RPBE": -1.11}, "top_over_an_adatom_on_the_perfect_sheet_eV": {"r²SCAN+rVV10": 1.77, "HSE06+rVV10": 1.42, "rev-vdW-DF2": 1.67, "RPBE": 2.05}}, "agreement": {"barrier_from_above": "The 4 functionals span 0.40 eV (13% of r²SCAN+rVV10's value), and agree on the sign.", "binding_energy": "The 4 functionals span 1.00 eV (28% of r²SCAN+rVV10's value), and agree on the sign.", "top_over_the_free_atom": "The 4 functionals span 1.26 eV (214% of r²SCAN+rVV10's value), and differ in sign."}, "landing_from_above": {"height_A": 2.18, "nearest_neighbours_A": {"O": [1.85], "S": [2.42, 2.42], "W": [2.56, 3.35, 3.35]}, "guest_hirshfeld_moment_muB": 0.74, "guest_bader_charge_e": 1.36, "sheet_bonds_opened": ["O–W from 2.06 to 3.16 Å"], "largest_move_of_a_sheet_atom_A": 0.86, "cell_moment_muB": {"r²SCAN+rVV10": 1.0, "HSE06+rVV10": 1.0, "rev-vdW-DF2": 1.0, "RPBE": 1.0}, "highest_filled_and_lowest_empty_level_from_the_upper_vacuum_eV": {"r²SCAN+rVV10": [-4.44, -3.97], "HSE06+rVV10": [-4.54, -3.78]}}, "landing_from_below": {"height_A": -3.08, "nearest_neighbours_A": {"S": [2.39, 2.4, 2.4], "W": [3.06]}, "guest_hirshfeld_moment_muB": 2.85, "guest_bader_charge_e": 0.92, "largest_move_of_a_sheet_atom_A": 0.12, "cell_moment_muB": {"r²SCAN+rVV10": 5.0, "HSE06+rVV10": 5.0, "rev-vdW-DF2": 5.0, "RPBE": 5.0}, "highest_filled_and_lowest_empty_level_from_the_upper_vacuum_eV": {"r²SCAN+rVV10": [-4.79, -4.22], "HSE06+rVV10": [-4.95, -4.03]}}, "top_of_the_path": {"height_A": -0.92, "nearest_neighbours_A": {"O": [2.04], "S": [2.31, 2.41, 2.69, 2.83], "W": [2.53, 2.6, 3.02, 3.13]}, "guest_hirshfeld_moment_muB": 0.18, "guest_bader_charge_e": 1.62, "sheet_bonds_opened": ["O–W from 2.06 to 3.27 Å", "S–W from 2.41 to 4.66 Å"], "sheet_bonds_made": ["S–W from 4.07 to 2.73 Å", "S–W from 4.02 to 2.62 Å"], "largest_move_of_a_sheet_atom_A": 1.44, "cell_moment_muB": {"r²SCAN+rVV10": 1.0, "HSE06+rVV10": 1.0, "rev-vdW-DF2": 1.0, "RPBE": 1.0}, "highest_filled_and_lowest_empty_level_from_the_upper_vacuum_eV": {"r²SCAN+rVV10": [-5.33, -4.96], "HSE06+rVV10": [-5.63, -4.88]}, "energy_of_bending_the_sheet_alone_eV": 8.52}, "lower_minimum_with_an_atom_of_the_sheet_out_of_its_place": {"under_the_deepest_that_counts_eV": 2.1, "height_A": 2.1, "from_the_axis_A": 0.69, "nearest_neighbours_A": {"O": [1.73], "S": [2.57, 2.57], "W": [2.71, 2.71, 3.16]}, "sheet_bonds_opened": ["O–W from 2.06 to 4.04 Å", "O–W from 2.06 to 4.04 Å", "O–W from 2.06 to 3.53 Å"]}, "path": {"about": "From above to below, in r²SCAN+rVV10, without the finer mesh. Energies count from the landing from above, and the images' include the smearing's entropy.", "steps": [{"minimum_eV": 0.0, "height_A": 2.18, "nearest_neighbours_A": {"O": [1.85], "S": [2.42, 2.42], "W": [2.56, 3.35, 3.35]}}, {"hop": "climbed", "top_eV": 2.53, "images_height_A": [2.18, 2.02, 1.79, 1.87, 1.51, 1.16, 0.73, -0.03], "images_eV": [0.0, -0.43, -1.11, 0.08, 1.04, 1.38, 2.53, 2.33], "images_cell_moment_muB": [1.0, 1.0, 1.0, 1.0, 1.0, 1.0, 1.0, 1.0], "its_dips_relaxed": [{"minimum_eV": -2.1, "height_A": 2.1, "nearest_neighbours_A": {"O": [1.73], "S": [2.57, 2.57], "W": [2.71, 2.71, 3.16]}}]}, {"minimum_eV": 2.33, "height_A": -0.03, "nearest_neighbours_A": {"O": [2.02], "S": [2.39, 2.52, 2.58, 2.61, 2.64], "W": [2.47, 2.59, 2.6, 3.27]}}, {"hop": "climbed", "top_eV": 2.88, "images_height_A": [-0.03, -0.45, -0.92, -1.2, -1.31, -1.3, -1.52, -1.77, -2.18], "images_eV": [2.33, 2.7, 2.88, 2.5, 2.3, 1.03, 0.91, 0.2, -1.26], "images_cell_moment_muB": [1.0, 1.0, 1.0, 1.0, 1.0, 1.0, 1.0, 1.0, 1.0]}, {"minimum_eV": -1.26, "height_A": -2.18, "nearest_neighbours_A": {"S": [2.18, 2.53, 2.54], "W": [2.69, 2.69, 3.18]}}, {"hop": "not climbed, as it looked far lower than the highest"}, {"minimum_eV": 1.22, "height_A": -3.08, "nearest_neighbours_A": {"S": [2.39, 2.4, 2.4], "W": [3.06]}}], "crosses_this_far_from_the_axis_A": 1.5, "higher_paths_tops_eV": [3.27, 3.3]}, "structures": {"about": "Cartesian positions in Å, from r²SCAN+rVV10, of the guest and of 24 of the sheet's atoms about its way.", "cell": [[14.265, 8.236, 0.0], [-14.265, 8.236, 0.0], [0.0, 0.0, 17.0]], "empty": ["W 3.15 -1.82 -0.02", "W 1.52 0.88 -0.08", "S 3.10 0.01 1.53", "S 3.17 0.01 -1.59", "W 4.74 0.92 0.00", "W -1.52 0.88 -0.08", "O 0.00 0.00 1.01", "S 0.00 0.00 -1.73", "W -3.16 3.64 0.00", "S -1.55 2.68 1.53", "S -1.60 2.74 -1.59", "W 0.00 3.64 -0.02", "S 1.55 2.68 1.53", "S 1.60 2.74 -1.59", "S 0.00 5.46 1.56", "W 3.16 3.64 0.00", "W -3.15 -1.82 -0.02", "S -1.54 -2.68 1.53", "S -1.57 -2.75 -1.59", "W 0.00 -1.76 -0.08", "S 1.54 -2.68 1.53", "S 1.57 -2.75 -1.59", "S -3.10 0.01 1.53", "S -3.17 0.01 -1.59"], "landing_from_above": ["Ta 0.93 0.54 2.25", "W 3.18 -1.84 0.01", "W 1.75 1.01 -0.13", "S 3.19 -0.03 1.60", "S 3.24 -0.06 -1.65", "W 4.77 0.97 -0.09", "W -1.60 0.88 0.08", "O -0.56 -0.33 1.57", "S 0.03 0.02 -1.46", "W -3.16 3.65 0.03", "S -1.55 2.71 1.62", "S -1.58 2.70 -1.51", "W 0.00 3.67 0.01", "S 1.57 2.78 1.59", "S 1.57 2.83 -1.65", "S 0.01 5.51 1.56", "W 3.23 3.65 -0.09", "W -3.18 -1.84 0.01", "S -1.63 -2.80 1.58", "S -1.56 -2.73 -1.53", "W -0.04 -1.82 0.08", "S 1.57 -2.70 1.62", "S 1.54 -2.72 -1.51", "S -3.24 -0.02 1.58", "S -3.15 0.02 -1.53"], "landing_from_below": ["Ta 1.64 0.95 -3.18", "W 3.15 -1.84 -0.03", "W 1.52 0.88 -0.12", "S 3.08 0.01 1.50", "S 3.23 -0.02 -1.66", "W 4.75 0.93 0.00", "W -1.53 0.89 -0.08", "O 0.01 0.00 0.97", "S -0.06 -0.04 -1.83", "W -3.17 3.65 0.01", "S -1.55 2.68 1.53", "S -1.61 2.74 -1.60", "W -0.02 3.65 -0.03", "S 1.55 2.66 1.50", "S 1.60 2.81 -1.67", "S 0.00 5.45 1.57", "W 3.18 3.65 0.00", "W -3.15 -1.82 -0.02", "S -1.54 -2.68 1.54", "S -1.58 -2.76 -1.59", "W 0.00 -1.77 -0.08", "S 1.54 -2.68 1.53", "S 1.57 -2.77 -1.60", "S -3.09 0.01 1.54", "S -3.18 0.01 -1.59"], "top_of_the_path": ["Ta 0.63 1.06 -1.11", "W 3.15 -1.88 -0.05", "W 2.72 1.62 0.19", "S 3.25 -0.13 1.66", "S 3.20 -0.03 -1.58", "W 5.02 0.65 0.10", "W -1.83 0.71 -0.32", "O -0.09 0.00 0.46", "S -0.52 -0.49 -2.39", "W -3.11 3.57 -0.08", "S -1.53 2.52 1.38", "S -1.44 2.68 -1.73", "W 0.01 3.80 0.01", "S 1.56 2.99 1.73", "S 1.71 3.17 -1.56", "S -0.04 5.55 1.64", "W 3.18 4.07 0.21", "W -3.26 -1.89 -0.12", "S -1.58 -2.67 1.41", "S -1.74 -2.94 -1.69", "W -0.11 -1.88 -0.33", "S 1.44 -2.61 1.42", "S 1.60 -2.81 -1.69", "S -3.18 -0.08 1.47", "S -3.46 -0.12 -1.77"]}, "run_times": ["relaxation with r²SCAN+rVV10 in our DFT code (3 atoms): 5 s on 8 vCPUs (AMD EPYC).", "starting structures, relaxed by the learned potential PET-MAD-S 1.6 (81 atoms): 51 s on 4 vCPUs (AMD EPYC).", "r²SCAN+rVV10 relaxations in our DFT code, with searches for lower electronic states, 25 runs (81 to 82 atoms): 87 to 2,163 s each on 16 vCPUs (AMD EPYC, AMD EPYC 9755, Intel Xeon, Intel Xeon 6975P-C).", "a search for resting places and paths, by the learned potential PET-MAD-S 1.6 (82 atoms): 3,114 s on 8 vCPUs (Intel Xeon).", "r²SCAN+rVV10 climbing elastic band in our DFT code, with a search for lower electronic states at its top, 6 runs (82 atoms): 1,690 to 5,562 s each on 16 vCPUs (AMD EPYC, Intel Xeon).", "single points in our DFT code, with searches for lower electronic states, by r²SCAN+rVV10, rev-vdW-DF2, RPBE, 7 runs (1 to 82 atoms): 60 to 2,080 s each on 16 vCPUs (AMD EPYC, AMD EPYC 9755, Intel Xeon, Intel Xeon 6975P-C).", "HSE06+rVV10 single point in our DFT code, started from r²SCAN+rVV10's, with searches for lower electronic states, 4 runs (1 to 82 atoms): 27 to 55 s each on one H100.", "single points in our DFT code, with searches for lower electronic states, by r²SCAN+rVV10 (81 atoms): 563 s on 16 vCPUs (Intel Xeon).", "HSE06+rVV10 single point in our DFT code, started from r²SCAN+rVV10's, with searches for lower electronic states (81 atoms): 33 s on one H200.", "r²SCAN+rVV10 relaxation of the solid metal in our DFT code (1 atoms): 10 s on 8 vCPUs (AMD EPYC)."]}